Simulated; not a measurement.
{"formula": "SrGe2", "space_group": "P-3m1", "property": "the band gap in LAK, TASK, mTASK or HLE17, semilocal stand-ins for a hybrid", "method": {"name": "a meta-GGA made for gaps, starting from the crystal as relaxed in r²SCAN", "program": "VASP 6.6.1", "settings": {"functional": "HLE17"}, "run_in": "HLE17", "in_general": "Each meta-GGA is self-consistent on the ground state's structure and magnetic order, without spin–orbit coupling. In our tests against measured gaps, mean errors for s–p semiconductors and wide-gap insulators were: TASK +0.1 and −0.5 eV, mTASK +0.4 and +0.5, LAK −0.2 and −2.4, HLE17 −0.3 and −1.7, and r²SCAN −0.6 and −2.5. All were low for oxides with empty d shells, and TASK averaged −0.7 in oxides and fluorides. VASP gives the levels, and our own scripts find the band edges. Any check in GPAW calls Libxc through a wrapper of our own for LAK and HLE17, and makes some of its PAW files afresh.", "caveats": ["HLE17's authors scaled its exchange and correlation empirically, partly to match semiconductors' measured band gaps, and this crystal may have been among those used."]}, "values": {"band_gap_in_HLE17_in_eV": 0, "excess_of_the_least_direct_gap_over_the_band_gap_in_HLE17_in_eV": null}, "structure": {"cell": {"a": 4.124, "c": 5.166}, "sites": [["Sr", "1a", 0, 0, 0], ["Ge", "2d", "1/3", "2/3", 0.4046]], "relaxed_in": "r²SCAN", "starting_structure": "a measured one from the Crystallography Open Database"}, "notes_on_the_results": {"notes": ["Band gap in HLE17, by VASP, on the structure that r²SCAN gave: none, as the valence and conduction bands overlap, by at least 0.17 eV. The valence bands' top is at a point near k = (0.06, 0.06, 0.5), and the conduction bands' bottom at Γ. The bands cross or nearly do, for instance at a point near k = (0.06, 0.06, 0.5). Here k is in the reciprocal axes of the conventional cell.", "Band gap in r²SCAN itself, by our DFT code in the ground state: none, as the valence and conduction bands overlap, by at least 0.37 eV. The valence bands' top is at a point near k = (0.05, 0.05, 0.5), and the conduction bands' bottom at M. The bands cross or nearly do, for instance at a point near k = (0.05, 0.05, 0.5)."]}, "run_times": {"this_calculation": ["VASP, HLE17 ground state and band-edge search (3 atoms, 288 k-points): 5.3 min on 16 vCPUs (AMD EPYC)."]}}